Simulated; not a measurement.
{"step": "SiHN(C(CH3)(NCH3))(CH3)* → SiN(C(CH3)(NCH3))(CH3)* + H*", "face": "Ru(10-11)", "about": "Part of a network of reactions for the thermal atomic layer deposition of Ru on itself. The slab was cut from the crystal at rev-vdW-DF2's lattice (a = 2.711, c = 4.276 Å), and is 6.5 Å thick, with its lowest 50% of atoms held. In rev-vdW-DF2 its surface energy is 10% above that of the lowest face that was tried, (0001). In rev-vdW-DF2's tests of this slab with Cl, CO and an adatom, a finer k-mesh than the energies' moved an energy of adsorption by up to 0.02 eV (1.0%), a wider cell (where the site was the same) by 0.008 eV (0.4%), and more held layers by 0.09 eV (4.8%), where the percentages are of those energies' mean size.", "method": "Plane-wave PAW DFT in our DFT code. rev-vdW-DF2 made the structures and vibrations, from starts that learned potentials proposed, and r²SCAN+rVV10, optB88-vdW and RPBE are single points on those structures. optB88-vdW is close kin to rev-vdW-DF2, so their agreement shows little, and RPBE has no dispersion, so it binds large fragments too weakly. A star marks what is adsorbed. Each fragment is alone in its cell on a clean face, where a film that grows is crowded and rough. Energies are electronic, with no zero-point energy unless they say so. The slab is Ru56, with its lowest 28 atoms held, in a cell of 0.93 nm² by 25 Å, with a dipole correction. Its k-mesh is 2×2 shifted for structures and 3×3 for energies, which are extrapolated from a Gaussian smearing of 0.2 eV. Each energy had a search for lower electronic states. rev-vdW-DF2's also tested for a magnet, and the other methods have spin only where it found one. Wavenumbers are with the slab held still, so by the reduced mass the stretch of a bond to one of its atoms is too low, by up to about half where that atom is much the lighter. Reactants and products are each at their lowest found, and apart, from runs that aren't among those timed here. Atoms count as bonded within 1.22 times the sum of their covalent radii plus 0.1 Å, and hollows of different stacking aren't told apart.", "search": "The learned potential PET-MAD began 18 scans and 40 guesses with the bonds half made, and refined the lowest, which it also tried at 24 other places. Another learned potential climbed from 32 copies of the lowest tops. A second search began from a low pose of SiHN(C(CH3)(NCH3))(CH3)* that DFT had relaxed, and DFT also tried pulling that apart. DFT tried 3 of the lowest paths, and a lower one may exist. Moves between sites and conformers are taken to be faster than the step. One calculator jumped between all these structures, which is the likely cause of any warning on its trajectory's energy.", "known_errors": ["Against 15 barriers of small molecules on Ru, Rh, Ir and NiAl, derived from measurements (three are those of functionals that match molecular beams, one of them RPBE), the mean absolute error was 0.41 eV (46% of the mean size) in rev-vdW-DF2, 0.50 (55%) in r²SCAN+rVV10, 0.35 (39%) in optB88-vdW and 0.16 (18%) in RPBE. On average rev-vdW-DF2 put the 7 from the gas 0.56 eV (77%) too low, the 5 splittings on the surface 0.29 eV (31%) too low and the 3 recombinations 0.28 eV (22%) too high. In rev-vdW-DF2, 29 differences between them of over 0.2 eV (0.87 on average) were 58% off, and 86% had the right sign. So rev-vdW-DF2 missed our pass mark (0.2 eV and 25%, with differences under 50% off and 85% right in sign). RPBE met it. Trends between faces are barely tested. No measured case had a halogen, a precursor or a large ligand, or was on Mo or a silicide.", "A random 162 steps were searched again on PET-MAD alone, about three times as hard and from another seed. In rev-vdW-DF2 its top was over 0.1 eV lower (about 14% of a typical barrier) in 24, and that much higher in 11. Only 10 of the lower ones were converged saddles that lead to the products, and those were at most 0.5 eV lower.", "As a test of the program alone, VASP made r²SCAN+rVV10 single points on the same structures for 1099 steps of smaller fragments without spin. Its barriers differed from our DFT code's by a mean 0.004 eV (0.6% of their mean size), and by at most 0.03."], "outcome": "On the lowest proposed path DFT found no saddle, and its start relaxed straight to the products. The top is no stationary point: DFT relaxed it with its reacting coordinates held where PET-MAD's path was highest, and with springs on any other bond within the adsorbate that was about to part.", "reaction_energy_eV": {"rev-vdW-DF2": -0.54, "r²SCAN+rVV10": -0.62, "optB88-vdW": -0.45, "RPBE": -0.48, "range": "0.17 eV, 33% of their mean size (0.17 eV without RPBE)", "signs": "agree"}, "in_rev-vdW-DF2": {"apart": {"SiHN(C(CH3)(NCH3))(CH3)*": "N to 2 Ru; C to 1 Ru; N to 1 Ru; Si to 4 Ru", "SiN(C(CH3)(NCH3))(CH3)*": "N to 2 Ru; C to 1 Ru; N to 1 Ru; Si to 4 Ru", "H*": "H to 3 Ru"}, "along_the_path": {"top": {"eV_against_the_top_on_the_structures_mesh": 0.0, "parting_Si16–H17_Å": 2.17, "bonded": "N to 2 Ru; C to 1 Ru; N to 1 Ru; Si to 4 Ru; H to 1 Ru"}, "after": {"eV_against_the_top_on_the_structures_mesh": -0.35, "parting_Si16–H17_Å": 3.18, "bonded": "N to 2 Ru; C to 1 Ru; N to 1 Ru; Si to 4 Ru; H to 2 Ru"}}, "at_the_top": {"bonds_to_the_slab_Å": {"N5–Ru(s)": [2.12, 2.12], "C6–Ru(s)": [2.12], "N11–Ru(s)": [2.19], "Si16–Ru(s)": [2.38, 2.41, 2.42, 2.43], "H17–Ru(s)": [1.67]}, "own_bonds_Å": {"C1–N5": 1.47, "N5–C6": 1.41, "C6–C7": 1.51, "C6–N11": 1.47, "N11–C12": 1.48, "N11–Si16": 1.85}, "bader_charge_e": -0.12, "bader_charges_e": {"C1": 0.31, "N5": -1.01, "C6": 0.54, "C7": 0.02, "N11": -1.27, "C12": 0.29, "Si16": 1.04}, "work_function_eV": {"clean": 5.2, "with_it": 3.96}, "d_band_centre_of_the_bonded_atoms_when_clean_eV": -1.38, "largest_move_of_a_slab_atom_Å": 0.17, "wavenumbers_cm-1": "198i 124 133 139 158 174 212 224 237 247 266 288 302 330 349 382 398 444 519 571 657 757 893 996 1017 1037 1070 1081 1095 1131 1163 1234 1348 1377 1385 1394 1409 1422 1423 1431 1435 1754 2886 2901 2913 2951 2977 2979 2991 3031 3033", "structure_Å": "C1 0.00 0.00 2.59; H2 0.46 -0.97 2.82; H3 0.77 0.63 2.12; H4 -0.32 0.48 3.53; N5 -1.15 -0.12 1.69; C6 -2.19 -1.02 2.03; C7 -2.02 -1.97 3.20; H8 -2.07 -1.44 4.17; H9 -2.82 -2.72 3.17; H10 -1.06 -2.50 3.15; N11 -3.52 -0.43 1.93; C12 -3.75 0.70 2.86; H13 -3.71 0.34 3.90; H14 -4.72 1.15 2.66; H15 -2.97 1.47 2.71; Si16 -4.87 -1.54 1.30; H17 -6.31 0.02 1.73; Ru(s) -1.41 1.24 0.08; Ru(s) -1.38 -1.56 0.15; Ru(s) -3.63 -0.13 -0.24; Ru(s) -3.66 -2.93 -0.26; Ru(s) -6.35 -0.14 0.08; Ru(s) -6.36 -2.96 0.06"}}, "notes": ["Another path has a saddle in rev-vdW-DF2, at +0.57 eV from this top.", "In rev-vdW-DF2, r²SCAN+rVV10, optB88-vdW, RPBE the top lies below the reactants or the products, so the barrier is at least the rise to the higher of those."], "run_times": ["a search for a fragment's poses with the learned potential PET-MAD (73 atoms): 735 s on 16 vCPUs (AMD EPYC).", "a search for a step's saddles with the learned potential PET-MAD, 2 runs (73 atoms): 620 to 988 s each on 16 vCPUs (Intel Xeon).", "rev-vdW-DF2 search for a saddle and its ends in our DFT code, with the learned potential PET-MAD choosing the steps, 3 runs (73 atoms): 495 to 1,687 s each on 16 vCPUs (Intel Xeon).", "rev-vdW-DF2 relaxation of a slab in our DFT code (56 atoms): 27 s on 16 vCPUs (AMD EPYC).", "rev-vdW-DF2 single point on a slab in our DFT code, with a search for lower electronic states, 3 runs (56 to 73 atoms): 19 to 386 s each on 16 vCPUs (AMD EPYC, Intel Xeon).", "r²SCAN+rVV10 single point on a slab in our DFT code, with a search for lower electronic states, 2 runs (56 to 73 atoms): 107 to 453 s each on 16 vCPUs (AMD EPYC, Intel Xeon).", "optB88-vdW single point on a slab in our DFT code, with a search for lower electronic states, 2 runs (56 to 73 atoms): 58 to 68 s each on 16 vCPUs (Intel Xeon).", "RPBE single point on a slab in our DFT code, with a search for lower electronic states, 2 runs (56 to 73 atoms): 29 to 98 s each on 16 vCPUs (AMD EPYC, Intel Xeon).", "searches for saddles and their ends with a learned potential, and not DFT (73 atoms): 40 s on one shared H100.", "rev-vdW-DF2 force constants of an adsorbate by finite differences in our DFT code, 3 runs (73 atoms): 510 to 2,031 s each on 16 vCPUs (Intel Xeon)."]}